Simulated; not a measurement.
{"formula": "CsAlThS4", "space_group": "P2_1/m", "property": "relaxed structure and formation energy", "method": {"name": "r²SCAN+rVV10", "program": "our DFT code"}, "notes": ["A learned potential took the relaxation's first steps, and DFT finished it. No distortion of lower symmetry was looked for, except any that an order of spins or orbitals brings, so the crystal may be unstable against one.", "The values with spin–orbit coupling rest on a further run, with no atom moved. All the others leave it out. In our tests on ThN and ThTe, the coupling raised the formation energy by 0.01 eV per atom in our DFT code, but by 0.06 and 0.03 in VASP.", "The hull is built from a list of measured and predicted phases of these elements, in the same method. Most of those were relaxed by a learned potential and then loosely by DFT, which in a few left the potential's cell as it was.", "In our tests the cohesive energies of Th to Cm missed by up to 1 eV per atom.", "A label such as S1 counts that element's sites, in the structure's order.", "The formation energy is relative to bcc Cs, fcc Al, fcc Th and orthorhombic S₈.", "Our list of phases has no other structure of this formula, so none was compared.", "Thorium has no stable isotope, so this crystal is radioactive.", "The gap in r²SCAN+rVV10 is typically 20 to 30% too narrow, by our tests."], "values": {"formation_energy_eV_per_atom": -1.851, "energy_above_hull_meV_per_atom": 40, "cohesive_energy_eV_per_atom": 5.16, "band_gap_eV": 2.76, "gap_is_direct": false, "least_direct_gap_eV": 2.94, "density_g_per_cm3": 4.44, "volume_Å3_per_atom": 27.79, "magnetic_order": "none", "formation_energy_with_spin_orbit_eV_per_atom": -1.85, "band_gap_with_spin_orbit_eV": 2.75, "least_direct_gap_with_spin_orbit_eV": 2.93, "dimensions_of_bonding": 3, "is_polar": false, "nearest_neighbours_Å": {"Al–S": 2.21, "Th–S": 2.79, "Cs–S": 3.4}, "neighbours": {"Cs": "9 S (8 at 3.40 to 3.75 and 1 at 4.26 Å) and 3 Al (1 at 3.96 and 2 at 4.28 Å) [2 more S at 4.81 Å]", "Al": "4 S (1 at 2.21, 1 at 2.24 and 2 at 2.25 Å) [AlS₄ tetrahedron, angles 99 to 116°]", "Th": "8 S (6 at 2.79 to 2.87 and 2 at 3.57 Å) and 2 Al at 3.40 and 3.48 Å [1 more S at 4.13 Å]", "S1": "1 Al at 2.21 Å, 1 Th at 2.79 Å and 4 Cs (2 at 3.57, 1 at 3.58 and 1 at 4.26 Å)", "S2": "1 Al at 2.24 Å, 3 Th (1 at 2.79 and 2 at 3.57 Å) and 1 Cs at 3.40 Å", "S3": "1 Al at 2.25 Å, 2 Th at 2.86 and 2.87 Å and 2 Cs at 3.67 and 3.75 Å"}, "lowest_mixture_of_other_formulas": [{"formula": "CsAlS2", "space_group": "C2/c", "share_of_atoms": 0.571, "formation_energy_eV_per_atom": -1.562, "structure_is_by_analogy": true}, {"formula": "ThS2", "space_group": "Pnma", "share_of_atoms": 0.429, "formation_energy_eV_per_atom": -2.329, "structure_is_from": "the Materials Project"}], "energy_above_that_mixture_meV_per_atom": 40}, "structure": {"cell": {"a": 6.553, "b": 6.673, "c": 9.432, "beta": 109.37}, "sites": [["Cs", "2e", 0.2381, 0.25, 0.4416], ["Al", "2e", 0.7167, 0.25, 0.8314], ["Th", "2e", 0.267, 0.25, 0.9493], ["S", "2e", 0.9155, 0.25, 0.6828], ["S", "2e", 0.9328, 0.25, 0.0713], ["S", "4f", 0.4842, 0.5061, 0.8026]], "relaxed_in": "r²SCAN+rVV10", "before_relaxation": {"source": "a calculated one from the Alexandria database", "space_group": "P2_1/m", "cell": {"a": 6.631, "b": 6.761, "c": 9.612, "beta": 108.44}, "sites": [["Cs", "2e", 0.232, 0.25, 0.4392], ["Al", "2e", 0.7255, 0.25, 0.8387], ["Th", "2e", 0.2697, 0.25, 0.9504], ["S", "2e", 0.9257, 0.25, 0.6915], ["S", "2e", 0.9393, 0.25, 0.0723], ["S", "4f", 0.4928, 0.5039, 0.8093]]}}, "notes_on_the_results": {"notes": ["Through its 4 S, Al shares edges with 4 Th. Through its 8 S, Th shares edges with 4 Al and 4 Th, and corners with 2 Th. That count leaves out Cs.", "No moments survive from a start with parallel spins.", "The band gap is indirect, from Γ to a point near k = (0.42, 0, −0.13). The least direct gap lies at a point near k = (0.32, 0, −0.11). Here k is in the reciprocal axes of the conventional cell."], "on_the_method": {"known_error": "On compounds with a large volume per atom in our tests, it missed measured formation enthalpies by 0.06 eV per atom and volumes by 1.7% on average. Its competing phases and elements may have used any of our builds. Put on one zero, their energies agreed within 0.13 meV per atom in nine of ten, but about one magnetic run in fifty ended in another state."}}, "run_times": {"relaxation_and_ground_state": ["The learned potential PET-MAD, first guess at the structure, which DFT may not use (14 atoms): 18 s on 4 vCPUs (AMD EPYC).", "Our DFT code, r²SCAN+rVV10 single point, 2 runs (14 atoms): 13 s (18 k-points) and 27 s (24 k-points, spin-polarised) on 4 vCPUs (Intel Xeon).", "Our DFT code, r²SCAN+rVV10 single point (14 atoms, 96 k-points): 7 s on 16 vCPUs (AMD EPYC).", "Our DFT code, r²SCAN+rVV10 relaxation (14 atoms, 24 k-points, 7 steps): 9 s on 16 vCPUs (Intel Xeon).", "Our DFT code, r²SCAN+rVV10 single point with band energies, 3 runs (14 atoms, 24 k-points): from 7 s (bands at 20 k-points) to 11 s (bands at 64 k-points) on 16 vCPUs (Intel Xeon), summing to 29 s.", "Our DFT code, r²SCAN+rVV10+SOC single point with band energies (14 atoms, 18 k-points, bands at 15 k-points): 14 s on 16 vCPUs (Intel Xeon).", "Together these used 20 vCPU-minutes."]}}